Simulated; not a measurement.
{"formula": "Zr2VFe3", "space_group": "R-3m", "property": "relaxed structure and formation energy", "method": {"name": "r²SCAN", "program": "dft", "known_error": "On magnetic metals in our tests, it missed measured formation enthalpies by 0.08 eV per atom and volumes by 2% on average. Its competing phases and elements may have used any of our builds. Put on one zero, their energies agreed within 0.13 meV per atom in nine of ten, but about one magnetic run in fifty ended in another state."}, "notes": ["A learned potential took the relaxation's first steps, and DFT finished it. No distortion of lower symmetry was looked for, except any that an order of spins or orbitals brings, so the crystal may be unstable against one.", "The hull is built from a list of measured and predicted phases of these elements, in the same method. Most of those were relaxed by a learned potential and then loosely by DFT, which in a few left the potential's cell as it was.", "In our tests the cohesive energies of 22 transition metals missed by 0.4 eV per atom on average, and a compound carries its elements' errors in proportion.", "The states at the Fermi level are averaged over about 0.1 eV.", "The formation energy is relative to ω-Zr (lower in r²SCAN than its usual form), bcc V and ferromagnetic bcc Fe.", "r²SCAN puts the magnetic metals Cr, Fe and Co too low in energy beside many of their compounds, so one that has been made can seem unstable, most of all where that element is among its competing phases. In our tests, the formation energies of CoSb, Co₂P, Zr₂Co, HfCo₂, FeGe, FeSi and Cr₃Si lay about 0.1 to 0.2 eV per atom above measured ones, but those of Pt's alloys with Cr or Fe (CrPt₃, FePt, FePt₃ and Fe₃Pt) lay about as far below.", "r²SCAN can give a metal moments that are too large, or that the real one lacks, and can choose the wrong order."], "structure": {"cell": {"a": 5.097, "c": 12.295}, "sites": [["Zr", "6c", 0, 0, 0.3753], ["V", "3a", 0, 0, 0], ["Fe", "9d", 0.5, 0, 0.5]], "relaxed_in": "r²SCAN", "before_relaxation": {"source": "a guess, made by putting other elements into another crystal's structure, and relaxing or resizing it with learned potentials", "space_group": "R-3m", "cell": {"a": 5.086, "c": 12.408}, "sites": [["Zr", "6c", 0, 0, 0.3754], ["V", "3a", 0, 0, 0], ["Fe", "9d", 0.5, 0, 0.5]]}}, "values": {"formation_energy_eV_per_atom": -0.148, "energy_above_hull_meV_per_atom": 5, "cohesive_energy_eV_per_atom": 5.16, "band_gap_eV": 0.0, "states_at_fermi_level_per_eV_per_atom": 0.72, "unenhanced_sommerfeld_coefficient_mJ_per_K2_per_mol_of_atoms": 1.69, "density_g_per_cm3": 7.22, "volume_Å3_per_atom": 15.37, "magnetic_order": "ferrimagnetic", "kind_of_order_is_decided_in_this_method": true, "net_moment_μB_per_formula_unit": 3.87, "dimensions_of_bonding": 3, "is_polar": false, "nearest_neighbours_Å": {"V–Fe": 2.52, "Zr–Fe": 2.96}, "neighbours": {"Zr": "9 Fe (3 at 2.96 and 6 at 2.97 Å), 3 V at 2.99 Å and 4 Zr (1 at 3.07 and 3 at 3.12 Å)", "V": "6 Fe at 2.52 Å and 6 Zr at 2.99 Å [icosahedron]", "Fe": "2 V at 2.52 Å, 4 Fe at 2.55 Å and 6 Zr (2 at 2.96 and 4 at 2.97 Å) [icosahedron]"}, "lowest_mixture_of_other_formulas": [{"formula": "ZrFe2", "space_group": "Fd-3m", "share_of_atoms": 0.5, "formation_energy_eV_per_atom": -0.199, "structure_is_from": "the Materials Project"}, {"formula": "ZrVFe", "space_group": "Imma", "share_of_atoms": 0.5, "formation_energy_eV_per_atom": -0.107, "structure_is_from": "Alexandria"}], "energy_above_that_mixture_meV_per_atom": 5}, "notes_on_the_results": {"notes": ["Another structure of this formula, one from Alexandria in space group P6_3/mmc, lies 10 meV per atom above the crystal.", "The relaxed crystal is itself among the listed phases, one built by analogy with a form of Zr₂VCo₃."]}, "run_times": {"relaxation_and_ground_state": ["The learned potential PET-OMat, first guess at the structure, which DFT may not use (6 atoms): 8 s on 4 vCPUs (Intel Xeon).", "r²SCAN single point (6 atoms, 5×5×5 k-mesh, spin-polarised): 11 s on 4 vCPUs (AMD EPYC).", "r²SCAN relaxation, 4 runs (spin-polarised): from 11 s (6 atoms, 8×8×8 k-mesh, 6 steps) to 30 s (6 atoms, 432 k-points, 10 steps) on 16 vCPUs (AMD EPYC), summing to 71 s.", "r²SCAN single point, 11 runs: from 3 s (6 atoms, 7×7×7 k-mesh, light settings) to 21 s (6 atoms, 7×7×7 k-mesh, spin-polarised, light settings) on 4 vCPUs (AMD EPYC), summing to 2.2 min.", "r²SCAN single point, 5 runs (12 atoms, spin-polarised): from 13 s to 21 s (both of those: 216 k-points, light settings) on 16 vCPUs (AMD EPYC), summing to 81 s.", "r²SCAN single point with band energies (6 atoms, 1,024 k-points, bands at 247 k-points, spin-polarised): 18 s on 16 vCPUs (AMD EPYC).", "Together these used 55 vCPU-minutes."]}}